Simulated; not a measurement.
{"formula": "KTl2YCl6", "space_group": "P2_1/c", "property": "orbital make-up of the electronic states", "method": {"name": "r²SCAN+rVV10, with Löwdin's projections of the states", "program": "our DFT code", "known_error": "In our tests on 61 crystals, our DFT code and VASP agreed within 0.05 eV on a centre and 1 point on a share nine times in ten, but another choice of orbitals often changes a share by 10 to 60% of itself, and typically moves a centre by 0.1 eV, or by 0.3 for an early metal's d and 0.7 for a metal's p."}, "notes": ["Our DFT code projects the states on free atoms' orbitals, made orthogonal by Löwdin's method, and our own script averages over energy, so counts and shares are approximate.", "A shell's centre is the mean energy of the middle 80% of its filled states, over all its element's atoms, and its marks are the means around their 10% and 90% points. Its count includes its share of the bonds, so a formally empty shell has one too.", "Energies are from the valence-band top, and states are counted down to −17 eV. A shell may have gaps between its marks, so its centre is a mean and needn't be a level. Weight in a distant band can pull a mark far out, and the centre too.", "The shares of the highest filled and the lowest empty state are means over any states that are degenerate with them. Those within 0.3 eV can differ, since a flatter band nearby can outweigh that state.", "The rest of the states lies in shells that aren't named, such as most elements' outer s, or in no orbital, as between the atoms. Most metals' empty p shells aren't projected on, so their neighbours' counts and shares take in part of that weight.", "The d shell of Y is wide enough to take in part of the neighbours' states, so its weight in the filled states can be too high.", "These states are calculated without spin–orbit coupling, which would split Tl 6p.", "The remaining notes are on the crystal's structure and ground state.", "The gap of a halide in r²SCAN+rVV10 is typically 25 to 35% too narrow, by our tests.", "With spin–orbit coupling a gap in r²SCAN+rVV10 is usually too narrow, so it needn't be nearer the real one than the gap without."], "values": {"filled_shells": {"K 3p": {"electrons_per_atom": 6.0, "centre_eV": -11.55, "lower_mark_eV": -11.6, "upper_mark_eV": -11.5}, "Tl 6s": {"electrons_per_atom": 2.0, "centre_eV": -2.67, "lower_mark_eV": -4.1, "upper_mark_eV": -0.1}, "Tl 6p": {"electrons_per_atom": 0.7, "centre_eV": null, "lower_mark_eV": null, "upper_mark_eV": -1.2}, "Y 4d": {"electrons_per_atom": 1.6, "centre_eV": null, "lower_mark_eV": null, "upper_mark_eV": -1.4}, "Cl 3p": {"electrons_per_atom": 5.5, "centre_eV": -1.59, "lower_mark_eV": -2.7, "upper_mark_eV": -0.7}}, "shares_within_0.3_eV_of_the_valence_band_top_percent": {"Cl 3p": 64, "Tl 6s": 33, "Y 4d": 2, "Tl 6p": 1, "the rest": 1}, "shares_within_0.3_eV_of_the_conduction_band_bottom_percent": {"Tl 6p": 53, "Y 4d": 32, "Cl 3p": 4, "the rest": 11}, "shares_of_the_highest_filled_state_percent": {"Cl 3p": 66, "Tl 6s": 32, "Tl 6p": 1, "the rest": 1}, "shares_of_the_lowest_empty_state_percent": {"Tl 6p": 62, "Y 4d": 20, "Cl 3p": 2, "the rest": 16}}, "structure": {"cell": {"a": 7.132, "b": 8.07, "c": 12.377, "beta": 121.6}, "sites": [["K", "2a", 0, 0, 0], ["Tl", "4e", 0.2072, 0.0843, 0.7439], ["Y", "2d", 0.5, 0, 0.5], ["Cl", "4e", 0.1463, 0.1639, 0.4558], ["Cl", "4e", 0.277, 0.7194, 0.4331], ["Cl", "4e", 0.3946, 0.0508, 0.2644]], "relaxed_in": "r²SCAN+rVV10", "starting_structure": "a calculated one from the Alexandria database"}, "ground_state": {"method": "r²SCAN+rVV10", "program": "our DFT code", "energy_above_hull_meV_per_atom": 24, "magnetic_order": "none"}, "notes_on_the_results": {"notes": ["Part of Tl 6p lies far down, among the s bands, which pull its lower mark down to −13.8 eV, and can pull its centre too, which comes out at −4.16 eV, so neither is given as a value.", "Part of Y 4d lies far down, among the s bands, which pull its lower mark down to −13.8 eV, and can pull its centre too, which comes out at −3.73 eV, so neither is given as a value.", "The highest energy at which K 3p holds most of the states is −11.48 eV, and the next band begins 2.15 eV above that."]}, "run_times": {"this_property": ["Our DFT code, r²SCAN+rVV10 single point with density of states (20 atoms, 36 k-points, 336-point k-mesh for the density of states): 2.0 min on 16 vCPUs (Intel Xeon)."]}}